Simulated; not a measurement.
{"formula": "InAlSe2", "space_group": "Cm", "property": "refractive index and optical absorption", "method": {"name": "r²SCAN+rVV10 by independent particles, moved to HSE06's gap, without excitons, local fields, phonons or spin–orbit coupling", "program": "dft", "known_error": "In our tests on 54 crystals with direct gaps over 1.2 eV, it missed the refractive index measured below the gap by 3% on average, while Abbe numbers were about a quarter too high, and absorption near the edge was often only half the measured."}, "notes": ["The onsets share the error of HSE06's gap. In our tests on 150 semiconductors to which it gave 1 to 4 eV, HSE06 missed the measured gap by 0.3 eV on average, and was up to about 1 eV too narrow in ionic ones.", "Coordinates of k are in the reciprocal axes of the conventional cell."], "caution": "Some of these results are doubtful; see the notes after them.", "structure": {"cell": {"a": 6.315, "b": 12.103, "c": 6.376, "beta": 119.56}, "sites": [["In", "4b", 0, 0.2017, 0], ["Al", "2a", 0.3236, 0, 0.5811], ["Al", "2a", 0.5917, 0, 0.3065], ["Se", "2a", 0.2392, 0, 0.9035], ["Se", "2a", 0.9202, 0, 0.2284], ["Se", "4b", 0.0322, 0.3489, 0.5166]], "relaxed_in": "r²SCAN+rVV10", "starting_structure": "a calculated one from the Alexandria database"}, "values": {"refractive_index_at_long_wavelengths": 2.96, "electronic_permittivity": 8.75, "refractive_index_at_589_nm": 3.23, "refractive_index_at_589_nm_by_polarisation": {"at 19° from a": 3.28, "at 10° from c": 3.23, "along b": 3.29}, "birefringence_at_long_wavelengths": 0.382, "birefringence_at_589_nm": 0.059, "abbe_number": null, "onset_of_direct_absorption_at_1_per_μm_eV": 1.41, "onset_above_band_gap_eV": 0.3, "onset_of_direct_absorption_at_10_per_μm_eV": 1.96, "direct_absorption_at_589_nm_per_μm": 11, "efficiency_of_an_ideal_solar_cell_0.5_μm_thick_by_direct_absorption_percent": 24.5}, "ground_state": {"method": "r²SCAN+rVV10", "program": "dft", "energy_above_hull_meV_per_atom": 66, "magnetic_order": "none"}, "notes_on_the_results": {"notes": ["Every transition is moved up by 0.26 eV, which makes the least direct gap 1.30 eV, as in HSE06. The band gap in HSE06 is 1.10 eV, and without phonons nothing is absorbed between the two.", "The transition across r²SCAN+rVV10's least direct gap, at the zone-boundary point k = (0, 1, 0.5), is weak: its Kane energy 2|p|²/m is 0.05 eV, as a mean over polarisations. The first transition at that point whose mean Kane energy is 1 eV or more lies 0.11 eV higher.", "Some polarisation reaches 1 per μm at 1.37 eV, and at 2.02 eV all of them do, a spread of 0.65 eV. The first polarisation lies at 15° from a and the last nearly perpendicular to the ab plane, 83° apart.", "Up to 8 eV, the mean ε₂, smoothed by 0.1 eV, has a peak of 10 at 4.5 eV.", "Light of 589 nm lies above the direct gap, so the index there is the real part of a complex one, which we haven't tested and which can change fast with the wavelength. The mean index rises by 0.0589 from 656 to 486 nm, for an Abbe number of 37.8, which doesn't count, since the crystal absorbs at or near those wavelengths.", "Sunlight (AM1.5G) offers 44.2 mA/cm² above the band gap of 1.10 eV, of which a film 500 nm thick on a mirror, with no reflection at its front, absorbs 33.1 by direct transitions. With only the radiative loss of a perfect absorber with that gap, a film's efficiency would be 24.5%.", "The remaining notes are on the crystal's structure and ground state.", "The crystal lies 66 meV per atom above another structure of this formula, one from OQMD in space group I4/mcm.", "At its size, the gap in r²SCAN+rVV10 is typically 20 to 40% too narrow, by our tests, and can be under half the real one."]}, "run_times": {"this_property": ["HSE06 single point with band energies (8 atoms, 90 k-points, bands at 5 k-points): 33 s on 16 vCPUs (AMD EPYC).", "r²SCAN+rVV10 single point with independent-particle optics (8 atoms, 192 k-points, 87 bands, k·p interpolation between the k-points): 65 s on 4 vCPUs (AMD EPYC).", "r²SCAN+rVV10 single point with independent-particle optics (8 atoms, 192 k-points, 1 k-point for the optics, 13 empty bands): 50 s on 4 vCPUs (AMD EPYC).", "Together these used 16 vCPU-minutes."]}}